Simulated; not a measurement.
{"formula": "ErNi4As2", "space_group": "P4_2/mnm", "property": "orbital make-up of the electronic states", "method": {"name": "r²SCAN, with Löwdin's projections of the states", "program": "our DFT code", "known_error": "In our tests on 61 crystals, our DFT code and VASP agreed within 0.05 eV on a centre and 1 point on a share nine times in ten, but another choice of orbitals often changes a share by 10 to 60% of itself, and typically moves a centre by 0.1 eV, or by 0.3 for an early metal's d and 0.7 for a metal's p."}, "notes": ["Our DFT code projects the states on free atoms' orbitals, made orthogonal by Löwdin's method, and our own script averages over energy, so counts and shares are approximate.", "A shell's centre is the mean energy of the middle 80% of its filled states, over all its element's atoms, and its marks are the means around their 10% and 90% points. Its count includes its share of the bonds, so a formally empty shell has one too.", "Energies are from the Fermi level, and states are counted down to −12 eV, or −17 for Er 5d, As 4s and As 4p. A shell may have gaps between its marks, so its centre is a mean and needn't be a level. Weight in a distant band can pull a mark far out, and the centre too.", "Densities of states are of both spins, and are converged to about 5%, except beside narrow peaks and in dips. Those at the Fermi level are averaged over about 0.1 eV, so beside a steep edge they take in its tail.", "The rest of the states lies in shells that aren't named, such as most elements' outer s, or in no orbital, as between the atoms. Most metals' empty p shells aren't projected on, so their neighbours' counts and shares take in part of that weight.", "The d shell of Er is wide enough to take in part of the neighbours' states, so its weight in the filled states and at the Fermi level can be too high.", "The remaining notes are on the crystal's structure and ground state.", "Er is calculated as trivalent, with its 4f electrons held in the core, so their moment and levels are left out. Its PAW file is pslibrary's, regenerated with an added f projector that was set by agreement with VASP."], "structure": {"cell": {"a": 7.169, "c": 3.726}, "sites": [["Er", "2a", 0, 0, 0], ["Ni", "8i", 0.1544, 0.5879, 0], ["As", "4f", 0.2819, 0.2819, 0]], "relaxed_in": "r²SCAN", "starting_structure": "a measured one from the Crystallography Open Database"}, "values": {"filled_shells": {"Er 5d": {"electrons_per_atom": 2.4, "centre_eV": null, "lower_mark_eV": null, "upper_mark_eV": -0.7}, "Ni 3d": {"electrons_per_atom": 8.9, "centre_eV": -2.0, "lower_mark_eV": -3.8, "upper_mark_eV": -0.7}, "As 4s": {"electrons_per_atom": 1.5, "centre_eV": -12.58, "lower_mark_eV": -13.3, "upper_mark_eV": -8.6}, "As 4p": {"electrons_per_atom": 3.8, "centre_eV": -4.88, "lower_mark_eV": -6.8, "upper_mark_eV": -1.7}}, "states_at_the_fermi_level_per_eV_per_atom": 0.68, "mean_states_per_eV_per_atom_in_ranges_from_the_fermi_level": {"−1.5 to 0 eV": 1.3, "−0.3 to 0 eV": 0.63, "0 to 0.3 eV": 0.75, "0 to 1.5 eV": 0.41}, "shares_at_the_fermi_level_percent": {"Ni 3d": 70, "As 4p": 15, "Er 5d": 10, "As 4s": 1, "the rest": 4}, "states_at_the_fermi_level_per_eV_per_atom_of_its_element": {"Er 5d": 0.48, "Ni 3d": 0.83, "As 4s": 0.021, "As 4p": 0.36}}, "ground_state": {"method": "r²SCAN", "program": "our DFT code", "energy_above_hull_meV_per_atom": 0, "magnetic_order_without_4f_moments": "none"}, "notes_on_the_results": {"notes": ["Part of Er 5d lies far down, among the s bands, which pull its lower mark down to −10.2 eV, and can pull its centre too, which comes out at −3.54 eV, so neither is given as a value.", "Within 1.5 eV of the Fermi level the density of states, per eV and atom and averaged over about 0.1 eV, is highest (2.01) at −1.15 eV. Within 1.5 eV of the Fermi level it is lowest (0.21) at +0.75 eV."]}, "run_times": {"this_property": ["Our DFT code, r²SCAN single point with density of states (14 atoms, 250 k-points, 1,458-point k-mesh for the density of states): 29 s on 16 vCPUs (AMD EPYC)."]}}